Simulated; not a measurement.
{"formula": "Fe3Ga", "space_group": "Fm-3m", "property": "the elastic constants, and the bulk, shear and Young's moduli", "method": {"name": "small strains, starting from the crystal as relaxed in RPBE", "program": "our DFT code", "run_in": "RPBE", "as_run": ["Our DFT code strained the relaxed crystal, in RPBE."], "by_quantity": ["elastic constant C₁₁, elastic constant C₁₂, elastic constant C₁₃, elastic constant C₃₃, elastic constant C₄₄, elastic constant C₆₆: RPBE; from a calculation that gave no moduli"], "in_general": "The cell is strained slightly along each independent direction, its atoms are relaxed, and the elastic constants are read from the stresses, in the ground state's own method and magnetic order. The moduli are Hill's means for a dense polycrystal at 0 K. They say how a perfect crystal gives at first, and nothing of when it yields or breaks. Our DFT code, VASP or ABINIT gives the forces and stresses, and our own scripts fit the constants to them. Outside our DFT code they also relax the atoms, and they correct VASP's stress for its cutoff.", "caveats": ["Fe–Ga crystals of this composition are usually body-centred cubic, and only partly ordered. This is their fully ordered form, in Fm-3m, with the same cubic axes."]}, "notes": ["Our DFT code strained the relaxed crystal, in RPBE."], "values": {"bulk_modulus_in_GPa": null, "shear_modulus_in_GPa": null, "Young's_modulus_in_GPa": null}, "structure": {"cell": {"a": 5.833}, "sites": [["Fe", "4a", 0, 0, 0], ["Fe", "8c", 0.25, 0.25, 0.25], ["Ga", "4b", 0.5, 0.5, 0.5]], "relaxed_in": "RPBE", "starting_structure": "a calculated one from the Materials Project"}, "notes_on_the_results": {"notes": ["Elastic constants in GPa (atoms relaxed under strains of about 2%): C₁₁ = 104, C₁₂ = 142, C₄₄ = 110.", "The crystal is mechanically unstable, and has no moduli: a strain in the proportions ε₁ = ε₂ = −0.5, ε₃ = 1 lowers its energy."], "on_the_method": {"caveats": ["The crystal is mechanically unstable, and has no moduli: a strain in the proportions ε₁ = ε₂ = −0.5, ε₃ = 1 lowers its energy."]}}, "run_times": {"this_calculation": ["Our DFT code, RPBE relaxation in a fixed cell for the elastic constants, 3 runs (4 atoms, 18×18×18 k-mesh, spin-polarised): from 4 s (1 step) to 47 s (3 steps) on 16 vCPUs (AMD EPYC), summing to 87 s."]}}